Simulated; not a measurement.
{"formula": "Zr3Cu4Si2", "space_group": "P-62m", "property": "core-level binding energy in X-ray photoemission", "of": {"line": "Si 2p3/2"}, "method": {"name": "HSE06 without the valence electrons' spin–orbit coupling, with a core electron lifted to the Fermi level on one atom in a supercell of 54 atoms, and the valence electrons relaxed (ΔSCF)", "program": "dft", "known_error": "In our tests without moments, this calculation in HSE06 missed 25 measured lines of B to Ti by 0.45 eV on average, mostly on the low side."}, "notes": ["The energies are the calculation's own, with no measured line to set their scale. In the supercell, the DFT code's search for a lower state of the electrons was off. Satellites, vibrations and surfaces are left out."], "structure": {"cell": {"a": 6.332, "c": 3.987}, "sites": [["Zr", "3f", 0.4101, 0, 0], ["Cu", "1a", 0, 0, 0], ["Cu", "3g", 0.7539, 0, 0.5], ["Si", "2d", "1/3", "2/3", 0.5]], "relaxed_in": "r²SCAN", "starting_structure": "a measured one from the Crystallography Open Database"}, "values": {"binding_energy_from_the_fermi_level_eV": 98.51, "counted_from": "the Fermi level"}, "ground_state": {"method": "r²SCAN", "program": "dft", "energy_above_hull_meV_per_atom": 0, "magnetic_order": "none"}, "notes_on_the_results": {"notes": ["The same calculation in plain r²SCAN gives 100.21 eV. Part of that difference is the core's own, and alike in all of the element's crystals."]}, "run_times": {"this_property": ["HSE06 single point (9 atoms, 216 k-points): 44 s on 16 vCPUs (AMD EPYC).", "HSE06 ΔSCF core-level binding energy from a ground state and a spin-polarised core-hole run (54 atoms, 36 k-points): 54 min on 32 vCPUs (Intel Xeon).", "r²SCAN single point (9 atoms, 216 k-points): 10 s on 4 vCPUs (AMD EPYC).", "r²SCAN ΔSCF core-level binding energy from a ground state and a spin-polarised core-hole run (54 atoms, 36 k-points): 4.2 min on 16 vCPUs (AMD EPYC).", "Together these used 30 vCPU-hours."]}}